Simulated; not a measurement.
{"formula": "VF3·3H2O", "space_group": "R3m", "property": "Bader charges", "method": {"name": "r²SCAN+U+rVV10 (U = 1 eV on V), with Bader's analysis of the density", "program": "our DFT code", "known_error": "In our tests on over 100 crystals, our DFT code's and VASP's mean charges of an element differed by 0.01 e in the median, and by about 0.3 e at most, in perchlorates, where our DFT code's match a calculation with all the electrons."}, "notes": ["A Bader charge is not an oxidation state: in a salt it's usually smaller, and in an alloy it also counts how the atoms share the space.", "Our own script averages the atoms' charges, and gives any maximum of the density on a bond between two like atoms of a non-metal or metalloid to those atoms.", "The remaining notes are on the crystal's structure and ground state.", "In our tests on oxides, the gap in r²SCAN with a U missed measured ones by 0.5 eV on average, and was about as often too wide as too narrow.", "r²SCAN+U+rVV10 can choose the wrong magnetic order, or give one to a crystal that really has none."], "caution": "The crystal's structure or ground state is in some doubt; see the notes after the results.", "structure": {"cell": {"a": 7.259, "c": 7.666}, "sites": [["V", "3a", 0, 0, 0], ["O", "9b", 0.1308, 0.8692, 0.1509], ["H", "18c", 0.0618, 0.3476, 0.1691], ["F", "9b", 0.2053, 0.7947, 0.5272]], "relaxed_in": "r²SCAN+U+rVV10 (U = 1 eV on V)", "starting_structure": "a calculated one from the Materials Project"}, "values": {"mean_charges_e": {"V": 2.11, "O": -1.28, "H": 0.67, "F": -0.76}, "mean_basin_volumes_Å3": {"V": 7.8, "O": 16.6, "H": 1.4, "F": 15.3}}, "ground_state": {"method": "r²SCAN+U+rVV10", "program": "our DFT code", "energy_above_hull_meV_per_atom": 0, "magnetic_order": "antiferromagnetic", "kind_of_order_is_decided_in_this_method": false}, "notes_on_the_results": {"notes": ["The basins leave out 4% of the cell, where the density is under 0.001 electrons per bohr³.", "The remaining notes are on the crystal's structure and ground state.", "The magnetic order is undecided, since the lowest states are too close to rank with confidence.", "The gap depends on the order: in r²SCAN+U+rVV10 and on the same k-points, another state, with a net moment of 2.0 μB per formula unit, has a gap that is 0.16 eV narrower."]}, "run_times": {"this_property": ["Our DFT code, r²SCAN+U+rVV10 single point with Bader charges (26 atoms, 175 k-points, spin-polarised): 20 s on 16 vCPUs (AMD EPYC)."]}}